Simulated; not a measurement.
{"formula": "K3Na2SnAs3", "space_group": "Cmce", "property": "band gap", "method": {"name": "HSE06, without phonons or spin–orbit coupling, but for the values that name the coupling", "program": "dft", "known_error": "In our tests on 150 semiconductors to which it gave 1 to 4 eV, HSE06 missed the measured gap by 0.3 eV on average, and was up to about 1 eV too narrow in ionic ones."}, "notes": ["The change that spin–orbit coupling makes to the gap is from HSE06 made self-consistent with it.", "In our tests on 16 gaps under 4 eV, HSE06 with the coupling was 0.2 eV narrower than measured on average, and it can be 1 eV narrower in an ionic crystal."], "values": {"band_gap_eV": 1.37, "gap_type": "direct", "valence_top_at": "Γ", "conduction_bottom_at": "Γ", "least_direct_gap_eV": 1.37, "band_gap_with_spin_orbit_eV": 1.31, "least_direct_gap_with_spin_orbit_eV": 1.31}, "structure": {"cell": {"a": 20.29, "b": 6.748, "c": 15.292}, "sites": [["K", "8f", 0, 0.2362, 0.1781], ["K", "16g", 0.167, 0.2305, 0.8251], ["Na", "8d", 0.0814, 0, 0], ["Na", "8d", 0.2451, 0, 0], ["Sn", "8d", 0.4109, 0, 0], ["As", "8f", 0, 0.2069, 0.4045], ["As", "16g", 0.1594, 0.2237, 0.6062]], "relaxed_in": "r²SCAN+rVV10", "starting_structure": "a measured one from the Crystallography Open Database"}, "ground_state": {"method": "r²SCAN+rVV10", "program": "dft", "energy_above_hull_meV_per_atom": 0, "band_gap_eV": 1.08, "band_gap_with_spin_orbit_eV": 1.04, "magnetic_order": "none"}, "run_times": {"this_property": ["HSE06 single point with band energies (36 atoms, 6 k-points, bands at 5 k-points): 42 s on 32 vCPUs (Intel Xeon).", "HSE06 single point (36 atoms, 6 k-points): 34 s on 32 vCPUs (Intel Xeon).", "HSE06+SOC single point (36 atoms, 6 k-points): 2.6 min on 32 vCPUs (Intel Xeon).", "Together these used 2.1 vCPU-hours."]}}